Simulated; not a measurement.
{"formula": "Ba7Sn(BO3)6", "space_group": "R-3", "property": "surface energy and band edges", "of": {"face": "(0 2 -2 1)", "terminations": ["O, with half a plane of O at 0.17 Å and 2 Ba at 0.45 Å beneath it as cut", "half a plane of O, with O at 0.10 Å and B at 0.37 Å beneath it as cut"]}, "method": {"name": "r²SCAN on a slab", "program": "dft"}, "notes": ["The cut isn't flat, but goes round some atoms.", "The cut breaks 17.4 Ba–O (2.64 to 3.08 Å) and 2.1 Sn–O (2.07 Å) bonds per nm², for the two new faces together.", "The slab's two sides differ, so its energy and stress are their means, and any pair of numbers is in the order of the terminations.", "The slab is bare and stoichiometric. A learned potential (PET-OMat) chose its cut and starting positions, from which r²SCAN relaxed it, with its middle held.", "The values leave out spin–orbit coupling.", "The remaining notes are on the crystal's structure and ground state.", "The gap in r²SCAN is typically 20 to 30% too narrow, by our tests."], "caution": "Some of these results are doubtful; see the notes after them.", "values": {"mean_surface_energy_J_per_m2": null, "ionisation_energy_eV": null, "electron_affinity_eV": null}, "structure": {"cell": {"a": 13.11, "c": 9.603}, "sites": [["Ba", "3a", 0, 0, 0], ["Ba", "18f", 0.0357, 0.4665, 0.3037], ["Sn", "3b", 0, 0, 0.5], ["B", "18f", 0.0571, 0.1913, 0.2518], ["O", "18f", 0.0067, 0.2537, 0.2021], ["O", "18f", 0.0315, 0.1494, 0.3907], ["O", "18f", 0.0383, 0.866, 0.1755]], "relaxed_in": "r²SCAN", "starting_structure": "a measured one from the Crystallography Open Database", "slab": {"atoms": 96, "thickness_A": 14.7, "surface_cell": {"a": 9.91, "b": 9.91, "gamma": 97.2}}}, "ground_state": {"method": "r²SCAN", "program": "dft", "energy_above_hull_meV_per_atom": 0, "magnetic_order": "none"}, "notes_on_the_results": {"notes": ["More than 3.5 Å below the face, neighbouring atoms move 0.8 Å against each other as the slab relaxes, so it may no longer be a piece of this crystal. So its figures are unreliable, and none is given as a value."], "on_the_method": {"known_error": "None applies, since it gives no value."}}, "run_times": {"this_property": ["The learned potential PET-OMat, first guess at the structure, which DFT may not use (32 atoms): 15 s on 4 vCPUs (AMD EPYC).", "The learned potential PET-OMat, screening and relaxations of candidate slabs, 4 runs: from 2.7 min (at most 128 atoms, 1 face) to 28 min (at most 128 atoms, 13 faces) on 16 vCPUs (AMD EPYC), summing to 46 min.", "r²SCAN single point, 12 runs: from 16 s (64 atoms, 4 k-points, cell with vacuum) to 18 min (160 atoms, 36 k-points, cell with vacuum) on 16 vCPUs (Intel Xeon), summing to 56 min.", "r²SCAN single point, 3 runs (32 atoms): from 39 s to 55 s (both of those: 36 k-points) on 4 vCPUs (Intel Xeon), summing to 2.5 min.", "r²SCAN single point (64 atoms, 9 k-points, cell with vacuum): 3 s on one H100 GPU.", "r²SCAN relaxation in a fixed cell, 5 runs (cell with vacuum): from 32 s (64 atoms, 4 k-points, 8 steps) to 4.1 min (96 atoms, 16 k-points, 7 steps) on 16 vCPUs, summing to 10 min.", "r²SCAN relaxation in a fixed cell (64 atoms, 4 k-points, cell with vacuum, 8 steps): 83 s on 4 vCPUs (Intel Xeon 6975P-C).", "r²SCAN single point with band energies, 2 runs (96 atoms, 9 k-points, cell with vacuum): 86 s (bands at 17 k-points) and 4.0 min (bands at 20 k-points) on 16 vCPUs (Intel Xeon).", "r²SCAN single point with band energies (32 atoms, 3×3×3 k-mesh, bands at 1 k-point): 20 s on 4 vCPUs (Intel Xeon).", "HSE06 single point with band energies (32 atoms, 3×3×3 k-mesh, bands at 1 k-point): 44 s on 16 vCPUs (AMD EPYC).", "HSE06 single point, 2 runs (64 atoms, 4 k-points, cell with vacuum): 1.9 to 2.1 min each on 16 vCPUs (Intel Xeon).", "Together these used 33 vCPU-hours and 3 s of an H100.", "These runs were for 4 cuts of its faces together."]}}